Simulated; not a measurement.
{"material": "amorphous SiO₂/largely crystalline HfO₂ with an oxide layer of 50% In and 50% Ti", "family": "dipole layers between amorphous silica and largely crystalline hafnia", "design": {"dopant": "In", "codopant": "Ti", "share": 50}, "added_cations_1e14_per_cm2": {"In": 3.63, "Ti": 3.63}, "method": "Learned potentials made this structure. NEP89 quenched the two films, and PET-MAD relaxed them, and then, with every mass set to 25 u, melted the middle of the stack at 5000 K, held it at 3200 K for 4.5 ps, cooled it to 1400 K in 9 ps and then to 100 K, and relaxed it. r²SCAN at 500 eV (PAW, Γ point, dipole correction) then relaxed it for up to 12 steps, towards 0.12 eV/Å. Atoms tagged 0 stayed where the potentials put them, and those tagged 2 moved as one body. The undoped stacks' and crystalline oxides' values were calculated beforehand in the DFT code, with the same PAW files. A threshold shift is the vacuum step of a blank, which is the same stack with a layer of HfO₂, less this stack's.", "check_against_measurements": "This method missed its check: for six elements, differences between mean shifts were 0.32 V off, where 0.25 was allowed and predicting no change gives 0.44. That supports a large change's direction, and not its size. The other quantities are unchecked. No measured shift was compared for In. Measured with Ti alone, in other stacks: about +0.25 V for 1 nm of its oxide (Maeng et al., Applied Physics Letters 96, 082905, 2010).", "limits": "There is no silicon channel, gate metal or fixed charge, and the layer was put at the interface by hand. The potentials have no explicit long-range electrostatics. PET-MAD's energies favour large dipoles more than r²SCAN's do, so it probably exaggerates differences between layers. The slab's free faces can set its gap. The melt's height is fixed by an assumed volume for each oxide, which the added thickness mostly repeats.", "note": "This is one small glass. Its step scatters from glass to glass by 0.6 to 1.2 V, depending on the layer, so only the mean of many is a prediction. A state's shares are as the DFT code divides it among the atoms, and another division would give other shares.", "zero_of_the_shifts": "The blank only adds HfO₂ to HfO₂, which should shift nothing, yet its vacuum step lies 0.26 ± 0.05 V from that of the stack with no layer, for an unknown cause. So the zero of these shifts is unsure by about that much, and those from the blank were mostly more negative than the measured ones. This layer's mean shift is negative from the blank and positive from the stack with no layer, so the calculation doesn't show which way it moves a threshold.", "threshold_shift_of_all_cells_V": {"mean": -0.048, "standard_error": 0.059, "cells": 126, "mean_from_the_stack_with_no_layer": 0.223}, "r2SCAN": {"vacuum_step_hafnia_less_silica_eV": -1.713, "slab_gap_eV": 3.349, "highest_filled_state_shares": {"O": 0.96, "Si": 0.03, "Hf": 0.0, "In": 0.01, "Ti": 0.01}, "lowest_empty_state_shares": {"O": 0.26, "Si": 0.0, "Hf": 0.03, "In": 0.06, "Ti": 0.65}, "threshold_shift_V": 0.069, "largest_force_left_eV_per_angstrom": 0.241, "dopants": {"In": {"effective_coordination_number": 4.68, "oxygen_bond_angstrom": 2.116, "share_of_its_oxygens_on_Si": 0.22, "share_of_its_oxygens_on_Hf": 0.61}, "Ti": {"effective_coordination_number": 4.07, "oxygen_bond_angstrom": 1.838, "share_of_its_oxygens_on_Si": 0.07, "share_of_its_oxygens_on_Hf": 0.5}}, "Si_O_Si_bridges": 46, "oxygens_on_one_Si": 4, "O_O_bonds": 0}, "structure_from_the_learned_potentials": {"cell_angstrom": [10.5, 10.5, 29.0], "elements": "O Si Si O O Si Si O O Si O O Si O O O O O Si O O O O O O O O O Si O O Si O O O Si Si O O O Si O O O Si O O Si O O Si Si Si O Si O O O O Si O O Si Si Si O Si Si O O O O O O Hf O Hf Hf O O O O Hf Hf O Hf O O O O O O Hf Hf O O Hf Hf O O Hf O O Hf Hf O O O O Hf Hf O O Hf O O Hf O O O O O Hf O O Hf O Hf O Hf O O O O Hf O O O Hf O O O O Hf O O In In O Ti In O O O Ti In O Ti O O O Ti O O O O", "tags": "0111010000010110100011110101010100000000111101111010001110010101110110011122112221212211122212112211221222211112112111221212121112222212112211211111111111111111111111", "positions_angstrom": [[0.079, 10.281, 7.609], [8.474, 3.053, 11.228], [7.047, 5.635, 10.756], [0.985, 3.904, 9.788], [1.404, 2.57, 7.405], [6.905, 3.434, 8.993], [5.028, 10.358, 6.973], [2.867, 2.865, 5.295], [10.083, 4.404, 7.629], [9.795, 4.608, 6.017], [2.537, 8.238, 8.377], [8.368, 3.08, 9.598], [1.362, 2.436, 5.784], [9.167, 8.744, 11.87], [5.08, 0.467, 11.069], [9.0, 10.304, 5.45], [7.968, 6.921, 10.506], [5.268, 10.115, 8.552], [1.043, 3.939, 8.205], [8.203, 4.44, 5.666], [8.899, 9.064, 9.182], [5.603, 6.105, 11.471], [1.673, 1.591, 10.574], [1.035, 9.459, 9.894], [4.459, 1.349, 6.67], [0.431, 0.126, 12.221], [0.972, 0.906, 5.393], [4.505, 8.312, 10.35], [0.024, 10.211, 5.972], [10.008, 2.94, 11.725], [4.045, 9.175, 6.44], [5.825, 1.913, 11.303], [6.815, 3.069, 7.449], [0.403, 8.743, 5.45], [2.076, 5.134, 7.81], [9.358, 0.05, 8.661], [3.682, 5.298, 8.032], [0.218, 3.483, 5.257], [10.279, 6.094, 5.567], [7.656, 1.917, 5.33], [4.285, 6.753, 10.701], [0.478, 5.717, 12.452], [7.788, 4.509, 11.655], [5.086, 2.776, 12.42], [0.621, 7.326, 6.19], [3.974, 5.621, 9.583], [3.772, 3.606, 16.429], [5.392, 9.686, 10.123], [6.856, 9.281, 10.638], [2.228, 7.192, 5.98], [10.427, 9.214, 12.809], [4.264, 2.882, 6.141], [7.805, 0.562, 6.195], [8.265, 0.832, 7.74], [0.692, 0.335, 10.658], [5.776, 2.62, 9.822], [6.68, 5.024, 9.291], [6.435, 10.212, 6.191], [4.238, 3.925, 7.398], [1.369, 6.828, 11.739], [4.31, 6.599, 7.278], [0.944, 6.946, 10.18], [3.308, 7.849, 6.989], [1.06, 3.017, 11.138], [1.073, 8.062, 9.021], [9.811, 0.867, 9.943], [7.058, 3.302, 5.878], [8.252, 8.504, 10.572], [3.023, 6.56, 11.712], [5.545, 3.432, 5.262], [0.199, 7.421, 7.775], [7.435, 1.876, 11.714], [9.795, 8.735, 17.923], [6.924, 7.102, 19.895], [4.15, 3.686, 22.217], [0.268, 3.689, 23.692], [5.825, 8.949, 19.576], [3.128, 7.148, 18.356], [5.565, 5.441, 21.735], [3.036, 5.436, 21.929], [2.71, 0.185, 23.74], [4.463, 1.91, 18.194], [6.813, 1.936, 23.318], [0.533, 5.394, 19.602], [8.287, 5.437, 21.93], [6.814, 8.935, 23.318], [1.657, 7.109, 19.769], [0.922, 3.968, 14.883], [6.981, 8.602, 17.931], [7.959, 7.185, 23.742], [5.519, 3.689, 23.69], [5.562, 1.939, 21.732], [3.174, 3.639, 18.449], [1.565, 8.934, 23.319], [1.966, 1.869, 18.106], [6.948, 0.207, 19.566], [1.564, 5.435, 23.32], [4.151, 7.187, 22.219], [8.326, 6.977, 16.33], [0.59, 6.598, 15.26], [1.564, 1.936, 23.318], [0.268, 0.189, 23.691], [1.699, 0.16, 19.967], [9.401, 3.686, 22.218], [9.4, 7.188, 22.218], [0.268, 7.191, 23.694], [0.314, 1.94, 21.734], [9.596, 2.031, 18.115], [9.714, 0.106, 19.968], [8.337, 7.086, 18.394], [5.834, 5.394, 19.649], [3.037, 8.935, 21.93], [1.926, 5.374, 17.906], [8.401, 3.662, 18.503], [7.96, 0.185, 23.74], [9.667, 3.656, 20.119], [6.059, 9.681, 16.253], [4.44, 3.629, 20.096], [2.709, 7.183, 23.742], [3.036, 1.938, 21.929], [3.525, 5.658, 14.062], [8.286, 8.937, 21.93], [3.11, 0.216, 18.531], [2.71, 3.686, 23.743], [2.07, 8.978, 18.106], [9.4, 0.187, 22.217], [4.433, 0.171, 20.103], [5.868, 1.925, 19.66], [6.602, 3.713, 15.701], [4.149, 0.187, 22.217], [5.518, 0.191, 23.69], [0.315, 5.441, 21.735], [8.286, 1.938, 21.928], [5.518, 7.19, 23.693], [0.559, 8.918, 19.602], [0.314, 8.94, 21.734], [1.179, 8.199, 12.564], [5.329, 0.97, 15.792], [6.815, 5.435, 23.319], [5.565, 8.94, 21.735], [4.376, 7.401, 19.973], [7.0, 3.696, 19.976], [7.96, 3.685, 23.742], [0.52, 1.896, 19.6], [4.378, 5.435, 18.329], [6.895, 2.328, 17.857], [2.344, 5.134, 15.792], [3.838, 4.275, 12.645], [7.142, 5.317, 17.905], [7.396, 5.392, 15.724], [8.528, 0.181, 18.101], [1.652, 3.689, 19.834], [9.656, 7.211, 20.049], [6.016, 6.257, 15.014], [4.494, 7.104, 14.843], [9.88, 8.226, 15.856], [5.188, 8.768, 14.713], [10.452, 5.248, 14.183], [4.635, 9.359, 17.856], [8.664, 5.041, 14.506], [9.624, 5.332, 18.172], [5.44, 2.595, 16.495], [3.452, 7.052, 16.311], [2.054, 3.554, 12.222], [10.068, 9.432, 14.326], [7.943, 10.227, 16.193]]}, "structure_after_r2SCAN": {"cell_angstrom": [10.5, 10.5, 29.0], "elements": "O Si Si O O Si Si O O Si O O Si O O O O O Si O O O O O O O O O Si O O Si O O O Si Si O O O Si O O O Si O O Si O O Si Si Si O Si O O O O Si O O Si Si Si O Si Si O O O O O O Hf O Hf Hf O O O O Hf Hf O Hf O O O O O O Hf Hf O O Hf Hf O O Hf O O Hf Hf O O O O Hf Hf O O Hf O O Hf O O O O O Hf O O Hf O Hf O Hf O O O O Hf O O O Hf O O O O Hf O O In In O Ti In O O O Ti In O Ti O O O Ti O O O O", "tags": "0111010000010110100011110101010100000000111101111010001110010101110110011122112221212211122212112211221222211112112111221212121112222212112211211111111111111111111111", "positions_angstrom": [[0.079, 10.281, 7.609], [8.45, 3.039, 11.247], [7.063, 5.606, 10.706], [1.017, 3.794, 9.785], [1.404, 2.57, 7.405], [6.888, 3.37, 8.997], [5.028, 10.358, 6.973], [2.867, 2.865, 5.295], [10.083, 4.404, 7.629], [9.795, 4.608, 6.017], [2.537, 8.238, 8.377], [8.35, 3.049, 9.617], [1.362, 2.436, 5.784], [9.156, 8.555, 11.774], [5.088, 0.415, 11.104], [9.0, 10.304, 5.45], [7.984, 6.848, 10.313], [5.268, 10.115, 8.552], [1.043, 3.939, 8.205], [8.203, 4.44, 5.666], [8.856, 9.058, 9.118], [5.667, 6.134, 11.444], [1.606, 1.453, 10.715], [0.956, 9.384, 9.941], [4.459, 1.349, 6.67], [0.221, 0.002, 12.325], [0.972, 0.906, 5.393], [4.445, 8.305, 10.366], [0.024, 10.211, 5.972], [9.982, 2.905, 11.728], [4.045, 9.175, 6.44], [5.795, 1.886, 11.297], [6.815, 3.069, 7.449], [0.403, 8.743, 5.45], [2.076, 5.134, 7.81], [9.358, 0.05, 8.661], [3.682, 5.298, 8.032], [0.218, 3.483, 5.257], [10.279, 6.094, 5.567], [7.656, 1.917, 5.33], [4.316, 6.738, 10.724], [0.686, 5.703, 12.67], [7.804, 4.519, 11.654], [5.027, 2.803, 12.347], [0.621, 7.326, 6.19], [3.95, 5.629, 9.597], [4.524, 2.955, 16.922], [5.374, 9.657, 10.119], [6.825, 9.182, 10.614], [2.228, 7.192, 5.98], [10.323, 9.01, 12.831], [4.264, 2.882, 6.141], [7.805, 0.562, 6.195], [8.265, 0.832, 7.74], [0.584, 0.225, 10.773], [5.77, 2.509, 9.782], [6.617, 4.945, 9.294], [6.435, 10.212, 6.191], [4.238, 3.925, 7.398], [1.456, 6.792, 11.805], [4.31, 6.599, 7.278], [1.071, 6.863, 10.221], [3.308, 7.849, 6.989], [1.03, 2.928, 11.152], [1.09, 8.004, 9.052], [9.763, 0.813, 9.99], [7.058, 3.302, 5.878], [8.23, 8.428, 10.476], [3.118, 6.462, 11.83], [5.545, 3.432, 5.262], [0.199, 7.421, 7.775], [7.396, 1.883, 11.742], [10.353, 8.093, 18.467], [7.474, 6.496, 20.44], [4.679, 2.992, 22.757], [0.797, 2.995, 24.232], [6.366, 8.288, 20.138], [3.654, 6.397, 18.868], [6.094, 4.747, 22.274], [3.565, 4.742, 22.469], [3.239, -0.509, 24.28], [5.07, 1.251, 18.671], [7.343, 1.241, 23.858], [1.04, 4.683, 20.095], [8.816, 4.742, 22.47], [7.344, 8.24, 23.858], [2.187, 6.371, 20.261], [1.635, 3.92, 15.062], [7.615, 8.069, 18.526], [8.488, 6.49, 24.282], [6.048, 2.995, 24.23], [6.092, 1.245, 22.272], [3.743, 2.948, 18.98], [2.094, 8.239, 23.859], [2.55, 1.2, 18.624], [7.493, -0.495, 20.298], [2.094, 4.741, 23.86], [4.68, 6.492, 22.759], [8.745, 6.414, 16.825], [0.819, 6.567, 15.493], [2.093, 1.241, 23.858], [0.798, -0.505, 24.231], [2.227, -0.524, 20.452], [9.931, 2.992, 22.758], [9.93, 6.493, 22.758], [0.797, 6.496, 24.234], [0.843, 1.246, 22.274], [10.179, 1.344, 18.656], [10.265, -0.574, 20.555], [8.901, 6.447, 18.919], [6.407, 4.752, 20.199], [3.566, 8.241, 22.47], [2.499, 4.632, 18.346], [8.913, 2.975, 18.95], [8.489, -0.509, 24.28], [10.173, 2.995, 20.614], [6.693, 9.077, 16.822], [4.958, 2.904, 20.64], [3.238, 6.489, 24.282], [3.565, 1.244, 22.469], [4.015, 5.374, 14.312], [8.815, 8.242, 22.47], [3.667, -0.465, 19.042], [3.24, 2.991, 24.283], [2.698, 8.263, 18.664], [9.929, -0.507, 22.756], [4.939, -0.5, 20.635], [6.398, 1.222, 20.231], [7.654, 3.014, 16.628], [4.679, -0.507, 22.757], [6.047, -0.504, 24.23], [0.845, 4.746, 22.275], [8.816, 1.243, 22.468], [6.047, 6.495, 24.233], [1.115, 8.211, 20.112], [0.844, 8.245, 22.274], [1.22, 8.203, 12.525], [6.081, 0.384, 16.248], [7.344, 4.741, 23.859], [6.094, 8.245, 22.275], [4.906, 6.732, 20.473], [7.516, 2.992, 20.44], [8.49, 2.991, 24.282], [1.075, 1.222, 20.131], [4.935, 4.728, 18.9], [7.531, 1.393, 18.474], [3.177, 4.401, 16.212], [3.757, 4.3, 12.615], [7.695, 4.738, 18.564], [8.084, 4.788, 16.153], [9.054, -0.496, 18.775], [2.2, 3.011, 20.349], [10.201, 6.5, 20.574], [6.495, 5.257, 15.443], [5.162, 6.408, 15.33], [10.003, 8.017, 16.152], [5.992, 8.018, 15.347], [10.987, 5.174, 14.466], [5.27, 8.812, 18.343], [9.255, 4.625, 14.832], [10.174, 4.651, 18.622], [6.188, 1.932, 17.076], [4.105, 6.303, 16.812], [2.013, 3.487, 12.242], [9.826, 8.879, 14.317], [8.642, 9.575, 16.748]]}, "run_times": ["melt and quench of 2 cells with the learned potential PET-MAD, 64 runs (166 atoms): 2,006 to 6,057 s each on 4 vCPUs (AMD EPYC, Intel Xeon).", "r²SCAN relaxation, 127 runs (166 atoms): 87 to 971 s each on 16 vCPUs (AMD EPYC, Intel Xeon).", "HSE06 single point, 4 runs (166 atoms): 554 to 1,938 s each on 16 vCPUs (AMD EPYC, Intel Xeon)."]}